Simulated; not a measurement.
{"formula": "Ag4Bi3InS8", "space_group": "R-3m", "property": "Seebeck coefficient against doping and temperature", "of": {"carriers": "electrons"}, "method": {"name": "Boltzmann equation at a constant relaxation time, on HSE06's bands with spin–orbit coupling, as our own script fitted them to its levels and r²SCAN's", "program": "The DFT code and BoltzTraP2 26.3.1", "known_error": "In our tests on five undoped semimetals at 300 K, it had the wrong sign in two, and missed the measured coefficients by 8 to 79 μV/K, while it gave another, Fe₂VAl, a false gap of about 1 eV. In later tests with the DFT code on ScAs and WSi₂, whose bands overlap by over 1 eV, it had the right signs, and missed their small coefficients by up to 7 μV/K. Our only test on a doped crystal whose bands overlap by over 0.1 eV in r²SCAN was Cu₃SbSe₄, which is really a semiconductor, and there it missed measured coefficients by up to 370 μV/K."}, "notes": ["BoltzTraP2 interpolated the bands from 603 k-points that symmetry leaves distinct, and misses further points near the edges by about 3 meV.", "Each mass is that of one parabolic band with as many electrons and the same conductivity or Seebeck coefficient. Those are of the electrons alone, and count the undoped crystal's own among them.", "The values without an axis are for grains of all orientations side by side.", "While one sign of carrier conducts, the coefficient depends on how the relaxation time changes with energy, and not on its length. The second set of values has scattering in proportion to the density of states, which in doped crystals missed measurements by more, nearly always falling short, and sometimes had the wrong sign.", "Doping only moves the Fermi level in the static crystal's bands, which is crude at 10²¹ per cm³. Phonon drag and polarons are left out, and whether the crystal can be so doped or so heated isn't calculated.", "The remaining notes are on the crystal's structure and ground state.", "r²SCAN puts Cu's and Ag's filled d levels too high, so such a compound's gap is typically 0.6 to 1.1 eV too narrow, and can close."], "caution": "Some of these results are doubtful; see the notes after them.", "structure": {"cell": {"a": 7.938, "c": 19.074}, "sites": [["Ag", "3a", 0, 0, 0], ["Ag", "9e", 0.5, 0, 0], ["Bi", "9d", 0.5, 0, 0.5], ["In", "3b", 0, 0, 0.5], ["S", "6c", 0, 0, 0.2526], ["S", "18h", 0.1592, 0.8408, 0.5831]], "relaxed_in": "r²SCAN", "starting_structure": "a calculated one from the Alexandria database"}, "values": {"net_doping_per_cm3": [1e+18, 1e+19, 1e+20, 1e+21], "seebeck_coefficient_microvolt_per_K": {"300 K": [-40, -116, -31, null], "600 K": [13, -60, -61, null], "900 K": [21, -12, -83, null]}, "seebeck_coefficient_with_scattering_by_density_of_states_microvolt_per_K": {"300 K": [-160, -87, -17, null], "600 K": [-127, -113, -34, null], "900 K": [-113, -107, -50, null]}, "seebeck_coefficient_by_axis_microvolt_per_K": {"a": {"300 K": [-36, -116, -31, null], "600 K": [12, -60, -61, null], "900 K": [19, -13, -83, null]}, "c": {"300 K": [-51, -116, -32, null], "600 K": [14, -60, -62, null], "900 K": [24, -9, -83, null]}}, "conductivity_over_relaxation_time_1e18_per_ohm_m_s": {"300 K": [0.41, 1.3, 11, null], "600 K": [2.0, 2.3, 11, null], "900 K": [4.5, 4.6, 11, null]}, "conductivity_over_relaxation_time_by_axis_1e18_per_ohm_m_s": {"a": {"300 K": [0.44, 1.4, 12, null], "600 K": [2.1, 2.4, 12, null], "900 K": [4.8, 4.9, 12, null]}, "c": {"300 K": [0.35, 1.1, 10, null], "600 K": [1.7, 2.0, 10, null], "900 K": [4.0, 4.1, 9.9, null]}}, "undoped_seebeck_coefficient_microvolt_per_K": {"300 K": 24, "600 K": 23, "900 K": 24}, "undoped_seebeck_coefficient_with_scattering_by_density_of_states_microvolt_per_K": {"300 K": -163, "600 K": -128, "900 K": -113}, "undoped_seebeck_coefficient_by_axis_microvolt_per_K": {"a": {"300 K": 29, "600 K": 22, "900 K": 23}, "c": {"300 K": 11, "600 K": 24, "900 K": 28}}, "undoped_conductivity_over_relaxation_time_1e18_per_ohm_m_s": {"300 K": 0.39, "600 K": 2.0, "900 K": 4.5}, "undoped_conductivity_over_relaxation_time_by_axis_1e18_per_ohm_m_s": {"a": {"300 K": 0.42, "600 K": 2.1, "900 K": 4.7}, "c": {"300 K": 0.33, "600 K": 1.7, "900 K": 3.9}}, "undoped_carriers_of_each_sign_per_cm3": {"300 K": 1.8e+18, "600 K": 1e+19, "900 K": 2.5e+19}, "fermi_level_above_the_conduction_band_bottom_eV": {"300 K": [0.01, 0.07, 0.34, null], "600 K": [0.05, 0.08, 0.33, null], "900 K": [0.1, 0.11, 0.32, null]}, "conductivity_mass_in_electron_masses": {"300 K": [0.22, 0.22, 0.25, null], "600 K": [0.23, 0.23, 0.25, null], "900 K": [0.24, 0.24, 0.26, null]}, "seebeck_mass_in_electron_masses": {"300 K": [0.21, 0.22, 0.23, null], "600 K": [0.22, 0.22, 0.23, null], "900 K": [0.22, 0.22, 0.23, null]}, "highest_power_factor_over_relaxation_time_1e10_W_per_m_K2_s": {"300 K": 1.8, "600 K": 4.6, "900 K": 7.8}, "doping_at_that_power_factor_per_cm3": {"300 K": 1e+19, "600 K": 6e+19, "900 K": 1e+20}, "seebeck_coefficient_at_that_power_factor_microvolt_per_K": {"300 K": -102, "600 K": -83, "900 K": -79}, "with_a_coefficient_of_at_least_100_microvolt_per_K": {"highest_power_factor_over_relaxation_time_1e10_W_per_m_K2_s": {"600 K": 3.9}, "doping_at_that_power_factor_per_cm3": {"600 K": 3e+19}, "seebeck_coefficient_at_that_power_factor_microvolt_per_K": {"600 K": -100}}, "gap_of_these_bands_eV": 0.06}, "ground_state": {"method": "r²SCAN", "program": "dft", "energy_above_hull_meV_per_atom": 28, "magnetic_order": "none"}, "notes_on_the_results": {"notes": ["The bands are r²SCAN's, corrected by a fit to HSE06's own levels at 49 k-points. Near the edges the fit misses a point that is left out of it by about 2 meV, on average.", "The bands have a gap of 0.06 eV, against an overlap of 0.30 eV in r²SCAN with spin–orbit coupling. A narrow gap or an overlap can change much with the method, and these results with it.", "Within 0.3 eV of their bottom, the conduction bands have minima at Γ (one valley).", "If the real crystal has a gap, even HSE06 may leave it too narrow or closed, since the structure was relaxed without one, which can move the bonds that set it.", "The undoped crystal's own electrons and holes change the coefficient by 10 μV/K or more up to 10¹⁸ per cm³ at 300 K, up to 10¹⁹ at 600 K and up to 10¹⁹ at 900 K, and the second set's often at heavier doping and lower temperature too. Those values, of which some even have their sign reversed, hang on the gap, and on giving electrons and holes the same relaxation time.", "The undoped values hang on the gap, and the coefficient above all on the assumption that electrons and holes have the same relaxation time. At 300, 600 and 900 K the two sets disagree even in its sign, so the bands alone don't settle it.", "A null Seebeck coefficient at one doping is where the Fermi level would lie over 0.5 eV beyond the gap, which wasn't calculated.", "The highest power factor is sought among the dopings of 10¹⁷ to 10²¹ per cm³ that give the coefficient the carriers' own sign, and leave the Fermi level within 0.5 eV of the gap. At 600 and 900 K its coefficient is under 100 μV/K in size, so the carriers' own conduction of heat would leave a poor thermoelectric.", "The remaining notes are on the crystal's structure and ground state.", "The crystal's relaxation began in space group C2/m with 16 atoms in the primitive cell, and ended within 0.03 Å of the higher symmetry of space group R-3m."]}, "run_times": {"this_property": ["r²SCAN+SOC single point with band energies, 16 runs (16 atoms, 162 k-points): from 39 s (bands at 37 k-points) to 2.3 min (bands at 82 k-points) on 16 vCPUs, summing to 27 min.", "Gaussian-process model of a hybrid's correction to the bands, 4 runs: 3 to 6 s each on 4 vCPUs (AMD EPYC), summing to 16 s.", "HSE06+SOC single point with band energies, 6 runs (16 atoms, 16 k-points, light settings): from 3.4 min (bands at 6 k-points) to 4.6 min (bands at 9 k-points) on 32 vCPUs (Intel Xeon), summing to 23 min.", "BoltzTraP2, band interpolation and Boltzmann transport (16 atoms, 10 bands, 603 irreducible k-points): 22 s on 4 vCPUs (AMD EPYC).", "BoltzTraP2, band interpolation and search for valleys (16 atoms, 10 bands, 603 irreducible k-points): 16 s on 4 vCPUs (AMD EPYC).", "Together these used 20 vCPU-hours."]}}